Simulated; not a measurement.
{"material": "GaN with Be on 12.5% of the cation sites and Si on 12.5% of the cation sites, stress-free", "series": ["GaN with 6 X on cation sites and 6 Si on cation sites, in a cell of 48 formula units, stress-free: the element X changes", "GaN with 6 Be on cation sites and 6 X on cation sites, in a cell of 48 formula units, stress-free: the element X changes", "GaN with n Be on cation sites and n Si on cation sites, in a cell of 48 formula units, stress-free: the number n changes"], "method": "Plane-wave PAW DFT in our DFT code, with static nuclei, in a neutral periodic cell of 48 formula units, Ga36Be6Si6N48. Structures were searched with the learned potential PET-MAD, which also proposed the steps, and relaxed on r²SCAN+rVV10's forces at the k-point (¼, ¼, ¼). Values in r²SCAN, PBEsol and LDA are each relaxed again in that functional, on its own lattice, and HSE06's are single points on the r²SCAN+rVV10 structures. Energies, gaps and charges are taken on four k-points that include Γ, after a search for lower electronic states, which also tries spin in the main method, and in the others if the gap is narrow. A gap is between the last filled and the first empty level there, a defect's included. The smooth cutoff is centred at 570 eV, or 510 eV in HSE06. The cell's size and c/a are free, and it keeps its hexagonal or cubic shape. The cations are in one fixed quasi-random arrangement. Coordinations are Hoppe's effective ones, with their weighted bond lengths. The layered structure is the wurtzite's own cell, relaxed with each column's mean buckling held at zero, so it needn't be a minimum. Rock salt and zinc blende have a quasi-random arrangement of their own. Two cells' levels are lined up by the mean electrostatic potential at their N atoms. There is no vibrational, surface or interface energy.", "known_errors": ["The checks against measurements give mean differences, for r²SCAN+rVV10 unless another method is named. Our marks were set beforehand. A value's is in brackets, and changes between compositions or stresses have to be within 50% of their size, with 80% going the right way.", "The lattice constant a, against AlScN and GaScN films: 0.8% off on 13 values (mark 1%); the changes are 31% off; 9 of 9 go the right way. This met our marks.", "The ratio c/a, against AlScN, AlBN, GaScN and ZnMgO films: 0.9% off on 20 values (mark 1.5%); the changes are 33% off; 12 of 12 go the right way. This met our marks.", "The HSE06 gap, against AlScN, AlBN, AlYN and ZnMgO films: 12% off on 13 values (mark 10%); the changes are 39% off; 7 of 8 go the right way. This missed our marks.", "The dopant's share past which rock salt is lower than wurtzite, against where it first appears in films: 33% off on 4 values (mark 25%). This missed our marks. It's 49% against 35 to 40% in AlScN, 37% against 58% in ZnMgO, and 19% against 30% in AlCrN.", "Other dopants weren't checked, nor the effects of vacancies or strain.", "VASP's r²SCAN+rVV10 differs by 1% on 7 energies (of 339 meV per formula unit on average).", "In undoped crystals, on 33 energies (of 350 meV per formula unit on average), the differences from the RPA are 3% for r²SCAN+rVV10, 5% for r²SCAN, 9% for PBEsol, 6% for LDA and 4% for HSE06.", "A doped cell's stress-free phases are searched twice, the second time harder. So a lower form may remain.", "Another quasi-random arrangement of the dopants changed 36 energies between phases by 5% on average, and 27 meV per formula unit at most."], "energy_over_the_wurtzite_phase_meV_per_formula_unit": {"layered hexagonal (held flat)": {"r²SCAN+rVV10": 469.0, "r²SCAN": 471.6, "PBEsol": 440.8, "LDA": 457.2, "HSE06": 465.9, "methods_agree_on_the_sign": "yes"}, "rock salt": {"r²SCAN+rVV10": 879.4, "r²SCAN": 921.0, "PBEsol": 817.2, "LDA": 834.6, "HSE06": 912.1, "methods_agree_on_the_sign": "yes"}, "zinc blende": {"r²SCAN+rVV10": -18.1, "r²SCAN": -17.6, "PBEsol": -18.2, "LDA": -19.8, "HSE06": -13.6, "methods_agree_on_the_sign": "yes"}}, "lowest_of_these": {"r²SCAN+rVV10": "zinc blende", "r²SCAN": "zinc blende", "PBEsol": "zinc blende", "LDA": "zinc blende", "HSE06": "zinc blende"}, "changes": {"from": "GaN, stress-free", "the layered hexagonal (held flat) phase's energy over the wurtzite phase's, in meV per formula unit": {"r²SCAN+rVV10": -21.2, "r²SCAN": -23.8, "PBEsol": -27.3, "LDA": -29.8, "HSE06": -23.8, "methods_agree_on_the_sign": "yes"}, "the rock salt phase's energy over the wurtzite phase's, in meV per formula unit": {"r²SCAN+rVV10": -11.9, "r²SCAN": -26.1, "PBEsol": -43.3, "LDA": -46.0, "HSE06": -43.0, "methods_agree_on_the_sign": "yes"}, "the zinc blende phase's energy over the wurtzite phase's, in meV per formula unit": {"r²SCAN+rVV10": -31.8, "r²SCAN": -31.6, "PBEsol": -29.8, "LDA": -30.6, "HSE06": -32.5, "methods_agree_on_the_sign": "yes"}, "the wurtzite phase's gap, in eV": {"r²SCAN+rVV10": 0.05, "r²SCAN": 0.06, "PBEsol": 0.04, "LDA": 0.01, "HSE06": 0.04, "methods_agree_on_the_sign": "too close to tell"}, "the wurtzite phase's last filled and first empty levels, in eV": {"HSE06": [0.39, 0.43]}}, "phases": {"wurtzite": {"search": "PET-MAD relaxed 51 starts, of which 51 kept this phase, and r²SCAN+rVV10 refined 2.", "r²SCAN+rVV10": {"a_A": 3.104, "c_A": 5.058, "c_over_a": 1.629, "mean_u": 0.3775, "least_and_most_buckling_of_a_column_A": [0.54, 0.78], "volume_per_cation_site_A3": 21.11, "by_element": {"Ga": {"coordination": 3.9, "bond_A": 1.933, "bader_charge_e": 1.67}, "Si": {"coordination": 3.9, "bond_A": 1.771, "bader_charge_e": 3.15}, "Be": {"coordination": 3.8, "bond_A": 1.793, "bader_charge_e": 1.73}, "N": {"coordination": 3.8, "bond_A": 1.884, "bader_charge_e": -1.86}}}, "r²SCAN": {"a_A": 3.111, "c_A": 5.068}, "PBEsol": {"a_A": 3.109, "c_A": 5.067}, "LDA": {"a_A": 3.081, "c_A": 5.024}, "gap_eV": {"r²SCAN+rVV10": 2.42, "r²SCAN": 2.42, "PBEsol": 1.93, "LDA": 2.14, "HSE06": 3.3}}, "layered hexagonal (held flat)": {"r²SCAN+rVV10": {"a_A": 3.211, "c_A": 4.687, "c_over_a": 1.46, "mean_u": 0.5, "least_and_most_buckling_of_a_column_A": [0.0, 0.0], "volume_per_cation_site_A3": 20.92, "by_element": {"Ga": {"coordination": 3.5, "bond_A": 1.924, "bader_charge_e": 1.7}, "Si": {"coordination": 3.6, "bond_A": 1.776, "bader_charge_e": 3.13}, "Be": {"coordination": 3.0, "bond_A": 1.734, "bader_charge_e": 1.74}, "N": {"coordination": 3.3, "bond_A": 1.865, "bader_charge_e": -1.88}}}, "r²SCAN": {"a_A": 3.211, "c_A": 4.734}, "PBEsol": {"a_A": 3.22, "c_A": 4.682}, "LDA": {"a_A": 3.193, "c_A": 4.633}, "gap_eV": {"r²SCAN+rVV10": 1.92, "r²SCAN": 1.9, "PBEsol": 1.46, "LDA": 1.68, "HSE06": 2.75}, "last_filled_and_first_empty_levels'_shifts_from_the_wurtzite_phase_eV": {"HSE06": [0.45, -0.09]}}, "rock salt": {"search": "PET-MAD relaxed 59 starts, of which 57 kept this phase, and r²SCAN+rVV10 refined 4.", "r²SCAN+rVV10": {"a_A": 4.161, "volume_per_cation_site_A3": 18.01, "by_element": {"Ga": {"coordination": 5.7, "bond_A": 2.081, "bader_charge_e": 1.76}, "Si": {"coordination": 5.7, "bond_A": 1.922, "bader_charge_e": 3.12}, "Be": {"coordination": 3.0, "bond_A": 1.722, "bader_charge_e": 1.73}, "N": {"coordination": 4.9, "bond_A": 1.999, "bader_charge_e": -1.93}}}, "r²SCAN": {"a_A": 4.174}, "PBEsol": {"a_A": 4.169}, "LDA": {"a_A": 4.132}, "gap_eV": {"r²SCAN+rVV10": 1.8, "r²SCAN": 1.81, "PBEsol": 1.25, "LDA": 1.29, "HSE06": 2.57}, "last_filled_and_first_empty_levels'_shifts_from_the_wurtzite_phase_eV": {"HSE06": [-0.24, -0.98]}}, "zinc blende": {"search": "PET-MAD relaxed 51 starts, of which 51 kept this phase, and r²SCAN+rVV10 refined 2.", "r²SCAN+rVV10": {"a_A": 4.385, "volume_per_cation_site_A3": 21.08, "by_element": {"Ga": {"coordination": 3.9, "bond_A": 1.934, "bader_charge_e": 1.65}, "Si": {"coordination": 3.9, "bond_A": 1.768, "bader_charge_e": 3.14}, "Be": {"coordination": 3.9, "bond_A": 1.8, "bader_charge_e": 1.73}, "N": {"coordination": 3.8, "bond_A": 1.885, "bader_charge_e": -1.85}}}, "r²SCAN": {"a_A": 4.394}, "PBEsol": {"a_A": 4.393}, "LDA": {"a_A": 4.354}, "gap_eV": {"r²SCAN+rVV10": 2.68, "r²SCAN": 2.68, "PBEsol": 2.18, "LDA": 2.41, "HSE06": 3.55}, "last_filled_and_first_empty_levels'_shifts_from_the_wurtzite_phase_eV": {"HSE06": [-0.37, -0.12]}}}, "r²SCAN+rVV10_structure_of_the_wurtzite_phase": {"cell_A": [[9.313, 0.0, 0.0], [0.0, 10.754, 0.0], [0.0, 0.0, 10.116]], "fractional_positions": {"Ga": "0.0012 0.9941 0.9987; 0.1771 0.2436 0.9933; 0.0018 0.1672 0.2510; 0.1687 0.4146 0.2532; 0.0065 0.9977 0.5028; 0.1769 0.2410 0.5085; 0.0058 0.1653 0.7503; 0.1782 0.4156 0.7450; 0.0025 0.4995 0.9990; 0.9992 0.6675 0.2504; 0.1757 0.9214 0.2518; 0.0033 0.5019 0.5028; 0.1716 0.7550 0.5050; 0.0075 0.6702 0.7507; 0.1818 0.9195 0.7497; 0.3345 0.1602 0.2481; 0.4967 0.4149 0.2494; 0.4905 0.2445 0.5121; 0.3362 0.5018 0.9890; 0.4957 0.7597 0.9915; 0.4979 0.9222 0.2493; 0.4941 0.7567 0.5044; 0.4903 0.9241 0.7551; 0.8301 0.2469 0.9985; 0.6619 0.1664 0.2449; 0.6577 0.0016 0.5015; 0.8314 0.2466 0.5019; 0.6540 0.1701 0.7538; 0.8288 0.4164 0.7491; 0.6618 0.4952 0.9947; 0.8263 0.7557 0.9984; 0.8267 0.9205 0.2501; 0.6602 0.4980 0.5040; 0.8328 0.7528 0.5031; 0.6545 0.6626 0.7484; 0.8278 0.9193 0.7558", "Si": "0.1762 0.7523 0.9946; 0.4951 0.2441 0.9906; 0.3369 0.6611 0.2485; 0.3350 0.5004 0.5050; 0.8337 0.4180 0.2532; 0.6653 0.6640 0.2544", "Be": "0.3481 0.0020 0.9999; 0.3350 0.0029 0.5055; 0.3384 0.1658 0.7484; 0.4970 0.4111 0.7413; 0.3341 0.6683 0.7412; 0.6574 0.9999 0.0018", "N": "0.0002 0.9968 0.1904; 0.1687 0.2513 0.1868; 0.0022 0.1687 0.4402; 0.1809 0.4216 0.4452; 0.0020 0.9951 0.6931; 0.1789 0.2453 0.6963; 0.0009 0.1644 0.9422; 0.1683 0.4165 0.9377; 0.9889 0.4942 0.1957; 0.1837 0.7400 0.1795; 0.0026 0.6696 0.4378; 0.1799 0.9197 0.4404; 0.0006 0.4998 0.6908; 0.1804 0.7453 0.6915; 0.0129 0.6760 0.9509; 0.1767 0.9065 0.9471; 0.3353 0.9981 0.1719; 0.4974 0.2545 0.1704; 0.3355 0.1551 0.4359; 0.4848 0.4209 0.4392; 0.3348 0.0148 0.6803; 0.4874 0.2582 0.6976; 0.3473 0.1609 0.9369; 0.4979 0.4031 0.9352; 0.3332 0.5105 0.1872; 0.5007 0.7313 0.1980; 0.3324 0.6525 0.4246; 0.4876 0.9203 0.4386; 0.3425 0.5082 0.6761; 0.4867 0.7481 0.6917; 0.3241 0.6718 0.9320; 0.5012 0.9276 0.9472; 0.6647 0.0012 0.1779; 0.8313 0.2660 0.1939; 0.6613 0.1714 0.4348; 0.8330 0.4187 0.4267; 0.6635 0.0025 0.6893; 0.8321 0.2481 0.6907; 0.6542 0.1667 0.9484; 0.8341 0.4179 0.9401; 0.6779 0.5046 0.1997; 0.8170 0.7424 0.1942; 0.6638 0.6661 0.4273; 0.8312 0.9190 0.4395; 0.6543 0.4923 0.6906; 0.8301 0.7467 0.6928; 0.6615 0.6636 0.9409; 0.8199 0.9236 0.9460"}}, "run_times": ["one phase's search with PET-MAD, and its r²SCAN+rVV10 relaxations in our DFT code, 6 runs (96 atoms): 118 to 583 s each on 8 vCPUs (AMD EPYC, AMD EPYC 9755, Intel Xeon).", "one route's r²SCAN+rVV10 relaxations and elastic bands in our DFT code, with starts and steps from PET-MAD (96 atoms): 845 s on 8 vCPUs (AMD EPYC 9755).", "r²SCAN+rVV10 single points in our DFT code, with a search for lower electronic states and Bader charges (96 atoms): 559 s on 8 vCPUs (AMD EPYC 9755).", "the phases, bands and saddle relaxed again in r²SCAN, in our DFT code, with steps from PET-MAD (96 atoms): 794 s on 8 vCPUs (AMD EPYC 9755).", "r²SCAN single points in our DFT code, with a search for lower electronic states (96 atoms): 193 s on 8 vCPUs (AMD EPYC 9755).", "the phases, bands and saddle relaxed again in PBEsol, in our DFT code, with steps from PET-MAD (96 atoms): 526 s on 8 vCPUs (AMD EPYC 9755).", "PBEsol single points in our DFT code, with a search for lower electronic states (96 atoms): 92 s on 8 vCPUs (AMD EPYC 9755).", "the phases, bands and saddle relaxed again in LDA, in our DFT code, with steps from PET-MAD (96 atoms): 489 s on 8 vCPUs (AMD EPYC 9755).", "LDA single points in our DFT code, with a search for lower electronic states (96 atoms): 95 s on 8 vCPUs (AMD EPYC 9755).", "HSE06 single points in our DFT code, with a search for lower electronic states (96 atoms): 37 s on one H100."]}